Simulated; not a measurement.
{"series": "A free film of a compound in the phase α (corundum, R-3c) with (10-10) faces, 6 layers of cations thick, at its crystal's own lattice, bare", "what_changes": "the compound", "about": "These values are gathered from the members' own records, and the series may have further members that aren't given here. A pair of members is compared in the methods that have both. The methods disagree on it if two put it in opposite orders, each by more than any stated margin, and it's otherwise too close to tell if one is within that margin. Signs are counted likewise. A percentage is null where the mean size is within the margin. Agreement between methods doesn't show that they're right.", "quantities": [{"quantity": "the mean surface energy of its two faces, in J/m²", "methods_and_checks": ["Single points, in VASP unless another code is named, on r²SCAN+rVV10 structures that the learned potential PET-MAD searched, at 0 K with static nuclei. One-shot HSE06 is HSE06's energy and levels on r²SCAN+rVV10's orbitals, without self-consistency. r²SCAN+rVV10's bare surface energies, as means over Wulff shapes, against 17 measured on oxides, nearly all by calorimetry on powders: 28% off on average (our mark is 25%), and 7 are too large in size; the changes between them are 79% off (mark 50%), and 37 of 49 go the right way. This missed our marks. The measurements disagree too: monoclinic ZrO2 has 3.45 J/m² by its heat of solution (Radha et al., 2009), and 1.93 by that of adsorbing water (Drazin and Castro, 2015). r²SCAN+rVV10's shifts of the outer atoms, against 18 from diffraction on TiO2, Al2O3, MgO and ZnO: 64% off on average (our mark is 40%), and 12 are too large in size; 16 of 18 have the right sign. This missed our marks. A search with twice the effort, from another seed, found a lower form, by over 0.02 J/m², in 0 of 40 bare films that keep their phase. The largest gain was 0.00 J/m², or 0% of their mean surface energy. The records give the forms so found, but a film with no such start may have missed as much."], "members": [{"member": "Al2O3", "note": "A film that we count as having left this phase is 0.24 J/m² lower in r²SCAN+rVV10. Any faces with which it leaves its phase are passed over, so its faces needn't be those that it has at other thicknesses.", "r²SCAN+rVV10": 2.636, "r²SCAN": 2.388, "PBEsol": 2.29, "LDA": 2.567, "one-shot HSE06": 2.21}, {"member": "Ga2O3", "note": "A film that we count as having left this phase is 0.24 J/m² lower in r²SCAN+rVV10. Any faces with which it leaves its phase are passed over, so its faces needn't be those that it has at other thicknesses.", "r²SCAN+rVV10": 1.999, "r²SCAN": 1.741, "PBEsol": 1.569, "LDA": 1.833, "one-shot HSE06": 1.542}], "agreement": {"margin": 0.02, "all methods": {"on_each_member's_sign": {"agree": 2, "disagree": 0}, "on_each_pair's_order": {"agree": 1, "disagree": 0}}, "r²SCAN against r²SCAN+rVV10": {"on_each_member's_sign": {"agree": 2, "disagree": 0}, "on_each_pair's_order": {"agree": 1, "disagree": 0}, "mean_difference": -0.253, "mean_absolute_difference_as_percent_of_the_mean_size": 10.9, "mean_absolute_difference_in_changes_between_members_as_percent_of_their_mean_size": 1.6}, "PBEsol against r²SCAN+rVV10": {"on_each_member's_sign": {"agree": 2, "disagree": 0}, "on_each_pair's_order": {"agree": 1, "disagree": 0}, "mean_difference": -0.388, "mean_absolute_difference_as_percent_of_the_mean_size": 16.7, "mean_absolute_difference_in_changes_between_members_as_percent_of_their_mean_size": 13.2}, "LDA against r²SCAN+rVV10": {"on_each_member's_sign": {"agree": 2, "disagree": 0}, "on_each_pair's_order": {"agree": 1, "disagree": 0}, "mean_difference": -0.118, "mean_absolute_difference_as_percent_of_the_mean_size": 5.1, "mean_absolute_difference_in_changes_between_members_as_percent_of_their_mean_size": 15.2}, "one-shot HSE06 against r²SCAN+rVV10": {"on_each_member's_sign": {"agree": 2, "disagree": 0}, "on_each_pair's_order": {"agree": 1, "disagree": 0}, "mean_difference": -0.442, "mean_absolute_difference_as_percent_of_the_mean_size": 19.1, "mean_absolute_difference_in_changes_between_members_as_percent_of_their_mean_size": 4.9}}}, {"quantity": "the film's energy over the compound's usual crystal, in meV per cation", "methods_and_checks": ["Single points, in VASP unless another code is named, on r²SCAN+rVV10 structures that the learned potential PET-MAD searched, at 0 K with static nuclei. One-shot HSE06 is HSE06's energy and levels on r²SCAN+rVV10's orbitals, without self-consistency. r²SCAN+rVV10's bare surface energies, as means over Wulff shapes, against 17 measured on oxides, nearly all by calorimetry on powders: 28% off on average (our mark is 25%), and 7 are too large in size; the changes between them are 79% off (mark 50%), and 37 of 49 go the right way. This missed our marks. The measurements disagree too: monoclinic ZrO2 has 3.45 J/m² by its heat of solution (Radha et al., 2009), and 1.93 by that of adsorbing water (Drazin and Castro, 2015). r²SCAN+rVV10's shifts of the outer atoms, against 18 from diffraction on TiO2, Al2O3, MgO and ZnO: 64% off on average (our mark is 40%), and 12 are too large in size; 16 of 18 have the right sign. This missed our marks. A search with twice the effort, from another seed, found a lower form, by over 0.02 J/m², in 0 of 40 bare films that keep their phase. The largest gain was 0.00 J/m², or 0% of their mean surface energy. The records give the forms so found, but a film with no such start may have missed as much."], "members": [{"member": "Al2O3", "note": "A film that we count as having left this phase is 0.24 J/m² lower in r²SCAN+rVV10. Any faces with which it leaves its phase are passed over, so its faces needn't be those that it has at other thicknesses.", "r²SCAN+rVV10": 844.0, "r²SCAN": 764.9, "PBEsol": 733.4, "LDA": 822.2, "one-shot HSE06": 707.8}, {"member": "Ga2O3", "note": "A film that we count as having left this phase is 0.24 J/m² lower in r²SCAN+rVV10. Any faces with which it leaves its phase are passed over, so its faces needn't be those that it has at other thicknesses.", "r²SCAN+rVV10": 695.8, "r²SCAN": 635.7, "PBEsol": 571.9, "LDA": 633.1, "one-shot HSE06": 610.4}], "agreement": {"margin": 3.0, "all methods": {"on_each_member's_sign": {"agree": 2, "disagree": 0}, "on_each_pair's_order": {"agree": 1, "disagree": 0}}, "r²SCAN against r²SCAN+rVV10": {"on_each_member's_sign": {"agree": 2, "disagree": 0}, "on_each_pair's_order": {"agree": 1, "disagree": 0}, "mean_difference": -69.6, "mean_absolute_difference_as_percent_of_the_mean_size": 9.0, "mean_absolute_difference_in_changes_between_members_as_percent_of_their_mean_size": 12.8}, "PBEsol against r²SCAN+rVV10": {"on_each_member's_sign": {"agree": 2, "disagree": 0}, "on_each_pair's_order": {"agree": 1, "disagree": 0}, "mean_difference": -117.0, "mean_absolute_difference_as_percent_of_the_mean_size": 15.2, "mean_absolute_difference_in_changes_between_members_as_percent_of_their_mean_size": 9.0}, "LDA against r²SCAN+rVV10": {"on_each_member's_sign": {"agree": 2, "disagree": 0}, "on_each_pair's_order": {"agree": 1, "disagree": 0}, "mean_difference": -42.2, "mean_absolute_difference_as_percent_of_the_mean_size": 5.5, "mean_absolute_difference_in_changes_between_members_as_percent_of_their_mean_size": 27.6}, "one-shot HSE06 against r²SCAN+rVV10": {"on_each_member's_sign": {"agree": 2, "disagree": 0}, "on_each_pair's_order": {"agree": 1, "disagree": 0}, "mean_difference": -111.0, "mean_absolute_difference_as_percent_of_the_mean_size": 14.4, "mean_absolute_difference_in_changes_between_members_as_percent_of_their_mean_size": 34.3}}}, {"quantity": "the film's gap, in eV", "methods_and_checks": ["Single points, in VASP unless another code is named, on r²SCAN+rVV10 structures that the learned potential PET-MAD searched, at 0 K with static nuclei. One-shot HSE06 is HSE06's energy and levels on r²SCAN+rVV10's orbitals, without self-consistency. The crystals' ionisation energies in HSE06, one-shot or self-consistent, against 9 from photoemission on oxides and GaN: 7% off on average (our mark is 10%), and 3 are too large in size; the changes between them are 71% off (mark 50%), and 24 of 27 go the right way. This missed our marks. A search with twice the effort, from another seed, found a lower form, by over 0.02 J/m², in 0 of 40 bare films that keep their phase. The largest gain was 0.00 J/m², or 0% of their mean surface energy. The records give the forms so found, but a film with no such start may have missed as much. One-shot gaps are wider than self-consistent ones by 10% in TiO2, 32% in CeO2, and within 5% of them in our other compounds that had both."], "members": [{"member": "Al2O3", "note": "A film that we count as having left this phase is 0.24 J/m² lower in r²SCAN+rVV10. Any faces with which it leaves its phase are passed over, so its faces needn't be those that it has at other thicknesses.", "r²SCAN+rVV10": 3.98, "one-shot HSE06": 5.0}, {"member": "Ga2O3", "note": "A film that we count as having left this phase is 0.24 J/m² lower in r²SCAN+rVV10. Any faces with which it leaves its phase are passed over, so its faces needn't be those that it has at other thicknesses.", "r²SCAN+rVV10": 2.65, "one-shot HSE06": 3.81}], "agreement": {"margin": 0.05, "one-shot HSE06 against r²SCAN+rVV10": {"on_each_member's_sign": {"agree": 2, "disagree": 0}, "on_each_pair's_order": {"agree": 1, "disagree": 0}, "mean_difference": 1.09, "mean_absolute_difference_as_percent_of_the_mean_size": 32.9, "mean_absolute_difference_in_changes_between_members_as_percent_of_their_mean_size": 10.5}}}, {"quantity": "the crystal's ionisation energy through the film's faces, as their mean, in eV", "methods_and_checks": ["Single points, in VASP unless another code is named, on r²SCAN+rVV10 structures that the learned potential PET-MAD searched, at 0 K with static nuclei. One-shot HSE06 is HSE06's energy and levels on r²SCAN+rVV10's orbitals, without self-consistency. The crystals' ionisation energies in HSE06, one-shot or self-consistent, against 9 from photoemission on oxides and GaN: 7% off on average (our mark is 10%), and 3 are too large in size; the changes between them are 71% off (mark 50%), and 24 of 27 go the right way. This missed our marks. A search with twice the effort, from another seed, found a lower form, by over 0.02 J/m², in 0 of 40 bare films that keep their phase. The largest gain was 0.00 J/m², or 0% of their mean surface energy. The records give the forms so found, but a film with no such start may have missed as much. One-shot gaps are wider than self-consistent ones by 10% in TiO2, 32% in CeO2, and within 5% of them in our other compounds that had both."], "members": [{"member": "Al2O3", "note": "A film that we count as having left this phase is 0.24 J/m² lower in r²SCAN+rVV10. Any faces with which it leaves its phase are passed over, so its faces needn't be those that it has at other thicknesses.", "r²SCAN+rVV10": 8.06, "one-shot HSE06": 8.87}, {"member": "Ga2O3", "note": "A film that we count as having left this phase is 0.24 J/m² lower in r²SCAN+rVV10. Any faces with which it leaves its phase are passed over, so its faces needn't be those that it has at other thicknesses.", "r²SCAN+rVV10": 7.94, "one-shot HSE06": 8.72}], "agreement": {"margin": 0.05, "one-shot HSE06 against r²SCAN+rVV10": {"on_each_member's_sign": {"agree": 2, "disagree": 0}, "on_each_pair's_order": {"agree": 1, "disagree": 0}, "mean_difference": 0.795, "mean_absolute_difference_as_percent_of_the_mean_size": 9.9, "mean_absolute_difference_in_changes_between_members_as_percent_of_their_mean_size": 25.0}}}, {"quantity": "the mean surface stress, in N/m", "methods_and_checks": ["Single points, in VASP unless another code is named, on r²SCAN+rVV10 structures that the learned potential PET-MAD searched, at 0 K with static nuclei. One-shot HSE06 is HSE06's energy and levels on r²SCAN+rVV10's orbitals, without self-consistency. It hasn't been checked against measurements. A search with twice the effort, from another seed, found a lower form, by over 0.02 J/m², in 0 of 40 bare films that keep their phase. The largest gain was 0.00 J/m², or 0% of their mean surface energy. The records give the forms so found, but a film with no such start may have missed as much."], "members": [{"member": "Al2O3", "note": "A film that we count as having left this phase is 0.24 J/m² lower in r²SCAN+rVV10. Any faces with which it leaves its phase are passed over, so its faces needn't be those that it has at other thicknesses.", "r²SCAN+rVV10": 1.37}, {"member": "Ga2O3", "note": "A film that we count as having left this phase is 0.24 J/m² lower in r²SCAN+rVV10. Any faces with which it leaves its phase are passed over, so its faces needn't be those that it has at other thicknesses.", "r²SCAN+rVV10": -0.1}]}]}